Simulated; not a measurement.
{"formula": "Na2HfSi2O7", "space_group": "P-1", "property": "elastic stiffness", "method": {"name": "r²SCAN, from the stresses under strains of about 1% with the atoms relaxed, at 0 K", "program": "dft", "known_error": "In our tests of r²SCAN on semiconductors and insulators without moments, the bulk modulus was typically 6% from the measured one (167 crystals), and the shear modulus 4%, mostly too high (57)."}, "notes": ["The constants are the independent ones, in Voigt's notation, with x along a and y in the plane of a and b.", "The first three moduli are a polycrystal's, as Hill's means of Reuss's and Voigt's bounds, and they give the sound speeds and the Debye temperature. The hydrostatic bulk modulus is a single crystal's, in the limit of zero pressure. The minimum conductivity is Cahill's estimate of what vibrations alone would carry in the same solid fully disordered, at high temperature, and isn't the crystal's.", "An elastically stable crystal can still have unstable vibrations.", "The values leave out spin–orbit coupling.", "The remaining notes are on the crystal's structure and ground state.", "The gap in r²SCAN is typically 20 to 30% too narrow, by our tests."], "caution": "Some of these results are doubtful; see the notes after them.", "structure": {"cell": {"a": 5.43, "b": 6.558, "c": 8.839, "alpha": 70.98, "beta": 87.72, "gamma": 86.04}, "sites": [["Na", "2i", 0.2399, 0.3875, 0.1057], ["Na", "2i", 0.2604, 0.1539, 0.5072], ["Hf", "2i", 0.2783, 0.7925, 0.2725], ["Si", "2i", 0.1867, 0.5606, 0.6643], ["Si", "2i", 0.2737, 0.8516, 0.8549], ["O", "2i", 0.0363, 0.0092, 0.7863], ["O", "2i", 0.0978, 0.5062, 0.326], ["O", "2i", 0.2196, 0.6139, 0.8348], ["O", "2i", 0.2167, 0.7804, 0.5138], ["O", "2i", 0.3218, 0.7849, 0.0438], ["O", "2i", 0.3879, 0.3713, 0.6627], ["O", "2i", 0.4738, 0.0701, 0.2463]], "relaxed_in": "r²SCAN", "starting_structure": "a calculated one from the Materials Cloud three-dimensional crystals database, as copied in the data set Massive Atomic Diversity"}, "values": {"bulk_modulus_GPa": 61.4, "shear_modulus_GPa": 39.1, "young_modulus_GPa": 96.8, "poisson_ratio": 0.24, "elastically_stable": true, "elastic_constants_GPa": {"C11": 168, "C12": 52.5, "C13": 25.4, "C22": 134, "C23": 38.0, "C33": 166, "C44": 46.6, "C55": 45.4, "C66": 61.2, "C14": -27.5, "C15": 13.2, "C16": 11.0, "C24": 1.5, "C25": 8.5, "C26": 11.0, "C34": -14.8, "C35": 13.3, "C36": 11.3, "C45": 9.7, "C46": 25.0, "C56": -19.1}, "density_g_per_cm3": 4.39, "hydrostatic_bulk_modulus_GPa": 45.0, "bulk_modulus_bounds_GPa": [45.0, 77.8], "shear_modulus_bounds_GPa": [24.0, 54.2], "universal_anisotropy_index": 7.0, "bulk_over_shear_modulus": 1.57, "young_moduli_along_x_y_z_GPa": [90.1, 108, 120], "linear_compressibilities_along_x_y_z_per_TPa": [10.0, 3.65, 8.54], "longitudinal_sound_speed_km_per_s": 5.08, "transverse_sound_speed_km_per_s": 2.98, "mean_sound_speed_km_per_s": 3.31, "debye_temperature_K": 426, "minimum_lattice_thermal_conductivity_W_per_m_K": 1.1}, "ground_state": {"method": "r²SCAN", "program": "dft", "energy_above_hull_meV_per_atom": 0, "magnetic_order": "none"}, "notes_on_the_results": {"notes": ["The crystal is so anisotropic that its polycrystal's moduli are only a rough guide."]}, "run_times": {"this_property": ["r²SCAN relaxation in a fixed cell for the elastic constants, 13 runs (24 atoms, 72 k-points): from 20 s to 31 s (both of those: 6 steps) on 16 vCPUs (AMD EPYC), summing to 5.3 min."]}}